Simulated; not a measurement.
{"formula": "Sr2BiNiO6", "space_group": "I4/m", "property": "band gap", "method": {"name": "HSE06, without phonons or spin–orbit coupling, but for the values that name the coupling", "program": "dft", "known_error": "In our tests on 44 magnetic insulators of 3d metals, HSE06 missed the measured gap, mostly an edge of absorption, by 0.7 eV on average, and was usually too wide."}, "notes": ["The least direct gap is taken within one spin.", "HSE06 can hold up moments and open a false gap in a compound that is really a metal, as many with one d electron or a mixed valence are.", "That is with the moments along c, and is only an estimate, since a magnet's band edges may be other states in the two methods.", "Coordinates of k are in the reciprocal axes of the conventional cell.", "The remaining notes are on the crystal's structure and ground state.", "r²SCAN+U can choose the wrong magnetic order, or give one to a crystal that really has none."], "structure": {"cell": {"a": 5.524, "c": 8.447}, "sites": [["Sr", "4d", 0, 0.5, 0.25], ["Bi", "2a", 0, 0, 0], ["Ni", "2b", 0, 0, 0.5], ["O", "4e", 0, 0, 0.2448], ["O", "8h", 0.2052, 0.322, 0]], "relaxed_in": "r²SCAN+U (U = 2.4 eV on Ni)", "starting_structure": "a calculated one from the Alexandria database"}, "values": {"band_gap_eV": 0.87, "gap_type": "indirect", "valence_top_at": "Γ", "conduction_bottom_at": "zone-boundary point k = (0.5, 0.5, 0.5)", "least_direct_gap_eV": 1.79, "least_direct_gap_at": "zone-boundary point k = (0.5, 0.5, 0.5)", "band_gap_with_spin_orbit_eV": 0.86, "sizes_of_the_largest_moments_within_atomic_spheres_μB": {"Ni": 0.97}}, "ground_state": {"method": "r²SCAN+U", "program": "dft", "energy_above_hull_meV_per_atom": 57, "band_gap_eV": 0.16, "band_gap_with_spin_orbit_eV": 0.16, "magnetic_order": "ferromagnetic"}, "notes_on_the_results": {"notes": ["Both edges belong to the majority spin.", "The gap with spin–orbit coupling is HSE06's, less the 0.01 eV that the coupling takes from the gap in r²SCAN+U on this structure.", "The coupling changes the ground state's gap by at most a third, and on average narrows its direct gaps by under a third of the least one, so the bands are taken not to be inverted by it.", "The remaining notes are on the crystal's structure and ground state.", "The gap depends on the magnetic order: on the k-points of the final runs in r²SCAN+U, an order with opposed spins at +1.9 meV per Ni has a gap about 0.5 eV wider than the given order's."]}, "run_times": {"this_property": ["HSE06 single point with band energies, 3 runs (10 atoms, 4×4×4 k-mesh, spin-polarised): from 19 s (bands at 4 k-points) to 26 s (bands at 3 k-points) on 16 vCPUs (AMD EPYC), summing to 71 s.", "PBEsol+U single point, 2 runs (10 atoms, 3×3×3 k-mesh, spin-polarised): 4 to 5 s each on 4 vCPUs (AMD EPYC).", "PBEsol+U search for the lowest filling of the orbitals (10 atoms, 3×3×3 k-mesh, spin-polarised, light settings): 25 s on 4 vCPUs (AMD EPYC).", "Together these used 21 vCPU-minutes."]}}